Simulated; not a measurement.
{"formula": "HfIrPt2", "space_group": "P4/mmm", "property": "relaxed structure and formation energy", "method": {"name": "r²SCAN", "program": "our DFT code", "known_error": "On alloys and other crystals with few anions or none in our tests, it missed measured formation enthalpies by 0.05 eV per atom and volumes by 1.5% on average. Its competing phases and elements may have used any of our builds. Put on one zero, their energies agreed within 0.13 meV per atom in nine of ten, but about one magnetic run in fifty ended in another state."}, "notes": ["A learned potential took the relaxation's first steps, and DFT finished it. No distortion of lower symmetry was looked for, except any that an order of spins or orbitals brings, so the crystal may be unstable against one.", "The values with spin–orbit coupling rest on a further run, with no atom moved. All the others leave it out. In our tests on six compounds, our DFT code and VASP differed by 0.01 eV per atom on average in the coupling's effect on the formation energy.", "The hull is built from a list of measured and predicted phases of these elements, in the same method. Most of those were relaxed by a learned potential and then loosely by DFT, which in a few left the potential's cell as it was.", "In our tests the cohesive energies of 22 transition metals missed by 0.4 eV per atom on average, and a compound carries its elements' errors in proportion.", "The states at the Fermi level are averaged over about 0.1 eV.", "The formation energy is relative to hcp Hf, fcc Ir and fcc Pt.", "Our list of phases has no other structure of this formula, so none was compared."], "structure": {"cell": {"a": 3.951, "c": 4.04}, "sites": [["Hf", "1a", 0, 0, 0], ["Ir", "1c", 0.5, 0.5, 0], ["Pt", "2e", 0, 0.5, 0.5]], "relaxed_in": "r²SCAN", "before_relaxation": {"source": "a calculated one from the Alexandria database", "space_group": "P4/mmm", "cell": {"a": 3.976, "c": 4.066}, "sites": [["Hf", "1a", 0, 0, 0], ["Ir", "1c", 0.5, 0.5, 0], ["Pt", "2e", 0, 0.5, 0.5]]}}, "values": {"formation_energy_eV_per_atom": -1.026, "energy_above_hull_meV_per_atom": 26, "cohesive_energy_eV_per_atom": 7.24, "band_gap_eV": 0.0, "states_at_fermi_level_per_eV_per_atom": 0.64, "unenhanced_sommerfeld_coefficient_mJ_per_K2_per_mol_of_atoms": 1.52, "density_g_per_cm3": 20.04, "volume_Å3_per_atom": 15.77, "magnetic_order": "none", "formation_energy_with_spin_orbit_eV_per_atom": -1.008, "band_gap_with_spin_orbit_eV": 0.0, "states_at_fermi_level_with_spin_orbit_per_eV_per_atom": 0.65, "dimensions_of_bonding": 3, "is_polar": false, "nearest_neighbours_Å": {"Hf–Ir": 2.79, "Pt–Pt": 2.79}, "neighbours": {"Hf": "4 Ir at 2.79 Å and 8 Pt at 2.83 Å [cuboctahedron]", "Ir": "4 Hf at 2.79 Å and 8 Pt at 2.83 Å [cuboctahedron]", "Pt": "4 Pt at 2.79 Å, 4 Hf at 2.83 Å and 4 Ir at 2.83 Å [cuboctahedron]"}, "shortest_distances_of_other_pairs_Å": {"Hf–Hf": 3.95, "Ir–Ir": 3.95}, "lowest_mixture_of_other_formulas": [{"formula": "HfPt3", "space_group": "P6_3/mmc", "share_of_atoms": 0.556, "formation_energy_eV_per_atom": -1.15, "structure_is_from": "the Materials Project"}, {"formula": "Hf4Ir9Pt3", "space_group": "Pmm2", "share_of_atoms": 0.444, "formation_energy_eV_per_atom": -0.93, "structure_is_from": "our own calculations"}], "energy_above_that_mixture_meV_per_atom": 26}, "notes_on_the_results": {"notes": ["No lower state came from starting with parallel or opposed spins."]}, "run_times": {"relaxation_and_ground_state": ["The learned potential PET-MAD, first guess at the structure, which DFT may not use (4 atoms): 17 s on 4 vCPUs (AMD EPYC).", "Our DFT code, r²SCAN single point, 11 runs: from 6 s (4 atoms, 490 k-points, light settings) to 17 s (8 atoms, 250 k-points, spin-polarised, light settings) on 4 vCPUs (AMD EPYC), summing to 1.8 min.", "Our DFT code, r²SCAN relaxation (4 atoms, 588 k-points, 4 steps): 11 s on 4 vCPUs (AMD EPYC).", "Our DFT code, r²SCAN relaxation (4 atoms, 3,168 k-points, 4 steps): 11 s on 16 vCPUs (AMD EPYC).", "Our DFT code, r²SCAN single point with band energies (4 atoms, 686 k-points, bands at 292 k-points): 15 s on 4 vCPUs (AMD EPYC).", "Our DFT code, r²SCAN single point with density of states (4 atoms, 2,662 k-points): 18 s on 4 vCPUs (AMD EPYC).", "Our DFT code, r²SCAN+SOC single point with density of states (4 atoms, 2,662 k-points): 21 s on 16 vCPUs (AMD EPYC).", "Together these used 20 vCPU-minutes."]}}